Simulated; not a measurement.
{"formula": "Pa2UO7", "space_group": "R-3m", "property": "magnetic ground state among collinear orders", "method": {"name": "r²SCAN", "program": "dft", "known_error": "On compounds of Ce, Yb and the actinides in our tests, it told rightly whether a magnet has a net moment or is an antiferromagnet in 29 of 41, and gave moments to 30 of 43 that have no magnetic order. Its competing phases and elements may have used any of our builds. Put on one zero, their energies agreed within 0.13 meV per atom in nine of ten, but about one magnetic run in fifty ended in another state."}, "notes": ["The moments are spins alone, and a site's is that within a sphere whose radius is about 0.4 of its atom's shortest bond.", "Few compounds of Pa have been made, so a missing competing phase is likelier than usual.", "A partly filled 5f shell has several states in r²SCAN, and a calculation can end in one that is up to 0.1 eV per atom above the lowest, with another gap and another ranking of the magnetic orders.", "The moments on uranium are the spins alone, without the orbital moment, which opposes the spin and is usually as large or larger. The real moments on uranium, and their order, may be quite different, or they may vanish.", "r²SCAN puts the filled 5f levels of uranium too high and the empty ones too low, so the real gap may be much wider than r²SCAN's, as it was by 1.5 to 2 eV in our tests of three dioxides."], "caution": "Some of these results are doubtful; see the notes after them.", "values": {"magnetic_order": "ferromagnetic", "kind_of_order_is_decided_in_this_method": false, "net_moment_μB_per_formula_unit": 2.0, "magnetisation_T": 0.17, "site_moments_μB": {"U": 1.67}, "list_of_orders_from_another_structure_or_filling": [{"order": "spins opposed in 2/3 of the U–U pairs at 3.87 Å, 1/3 at 6.70 Å and half at 10.72 Å", "energy_meV_per_magnetic_atom": -88}, {"order": "spins opposed in 2/3 of the U–U pairs at 3.87 Å, 1/3 at 6.70 Å and 2/3 at 10.72 Å", "energy_meV_per_magnetic_atom": -83}, {"order": "spins opposed in 2/3 of the U–U pairs at 3.87 Å, 1/3 at 6.70 Å and 1/3 at 10.72 Å", "energy_meV_per_magnetic_atom": -83}, {"order": "spins opposed in 2/3 of the U–U pairs at 3.87 Å, 2/3 at 6.70 Å and 1/3 at 10.72 Å", "energy_meV_per_magnetic_atom": -70}, {"order": "parallel spins", "energy_meV_per_magnetic_atom": 0}]}, "structure": {"cell": {"a": 3.873, "c": 31.409}, "sites": [["Pa", "6c", 0, 0, 0.4335], ["U", "3a", 0, 0, 0], ["O", "3b", 0, 0, 0.5], ["O", "6c", 0, 0, 0.0734], ["O", "6c", 0, 0, 0.2212], ["O", "6c", 0, 0, 0.3588]], "relaxed_in": "r²SCAN", "starting_structure": "a calculated one from the Alexandria database"}, "ground_state": {"method": "r²SCAN", "program": "dft", "energy_above_hull_meV_per_atom": 7}, "notes_on_the_results": {"notes": ["By their coarse meshes of k-points, the list's energies can be several meV off.", "The magnetic order is undecided, since an order that lay near or below parallel spins in rougher runs has no final run on this structure. The values are for the lowest that has one.", "This is the lowest state found from eight collinear starts. The list's distances and energies, per U, are from rougher runs with fewer k-points, on the structure to which parallel spins first relaxed. With the two compared states relaxed and with the full k-points, the best other state lies 3.8 meV per U higher. The list leaves out further states, from −70 up.", "Parallel spins gain 119 meV per U by a distortion that changes the crystal's symmetry, to which an opposed order led. Much of that gain may come from another filling of the f orbitals, and not from the atoms' moves.", "A distortion to a lower symmetry strains the crystal by up to 0.7% and shifts atoms by up to 0.04 Å, which is averaged out in the structure that is given. Before that averaging, U has 8 O at 2.31 to 2.41 Å.", "Another order, which lay level with parallel spins in the rougher runs, has no final run on this state's structure. So their lead may be smaller.", "The list is from before parallel spins gained 119 meV per U, so its differences hold much of that gain, and aren't couplings of the spins.", "A further run with spin–orbit coupling isn't counted, since we couldn't show that it has the same state of the electrons.", "The bands are those of the cell of 40 atoms that gives the energy. It is made of copies or near copies of a smaller one, of 10 atoms, but a fresh run in that ended 1.7 meV per atom higher, with a gap of 0.42 eV on its own k-mesh. Such a difference can come from another state of the electrons, from a slight distortion that is lost, or from the k-mesh.", "A further start on the same structure and k-points, with the DFT code's light search for a lower state, ended 2.3 meV per atom higher. That search tries few states, and is no full test of this one's stability, so there may be a lower one, with other bands."]}}